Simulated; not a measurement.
{"formula": "CsTlSiTe3", "space_group": "C2/m", "property": "electric field gradients and quadrupole couplings", "method": {"name": "r²SCAN+rVV10", "program": "dft", "known_error": "In our tests on 74 crystals, 83 quadrupole couplings of various elements lay typically 10% from the measured ones, and within 25% four times in five, though small ones can be far off."}, "notes": ["The gradients are for atoms at rest. Vzz is the tensor's principal value of largest size. A coupling is the size of eQVzz/h, for the isotope's tabulated quadrupole moment Q (Stone, IAEA, INDC(NDS)-0833, 2021). A site's number counts its element's sites in the structure's order.", "Spin–orbit coupling is left out, which can move the gradients at and beside Tl and Te. In our tests it moved some heavy elements' by next to nothing, and Bi's in Bi₂Se₃ by over half.", "We haven't compared a gradient at Tl with measurement, so the known error doesn't cover it.", "The remaining notes are on the crystal's structure and ground state.", "The gap in r²SCAN+rVV10 is typically 20 to 30% too narrow, by our tests.", "With spin–orbit coupling a gap in r²SCAN+rVV10 is usually too narrow, so it needn't be nearer the real one than the gap without."], "caution": "Some of these results are doubtful; see the notes after them.", "values": {"sites": {"Cs": {"Vzz_1e21_V_per_m2": 5.01, "asymmetry": 0.32, "Vzz_axis": "at 63° to its shortest bond (to Te)", "isotope": "133Cs", "quadrupole_coupling_size_MHz": 0.415, "highest_NQR_line_MHz": 0.088}, "Tl": {"Vzz_1e21_V_per_m2": 14.6, "asymmetry": 0.69}, "Si": {"Vzz_1e21_V_per_m2": 1.81, "asymmetry": 0.88}, "Te1": {"Vzz_1e21_V_per_m2": -46.3, "asymmetry": 0.67}, "Te2": {"Vzz_1e21_V_per_m2": 43.9, "asymmetry": 0.09}, "Te3": {"Vzz_1e21_V_per_m2": 49.4, "asymmetry": 0.35}}}, "structure": {"cell": {"a": 14.221, "b": 7.467, "c": 10.522, "beta": 124.38}, "sites": [["Cs", "4i", 0.2042, 0, 0.841], ["Tl", "4i", 0.3912, 0, 0.6126], ["Si", "4i", 0.1196, 0, 0.1923], ["Te", "4g", 0, 0.2517, 0], ["Te", "4i", 0.1128, 0, 0.4212], ["Te", "4i", 0.319, 0, 0.2655]], "relaxed_in": "r²SCAN+rVV10", "starting_structure": "a calculated one from the Open Quantum Materials Database"}, "ground_state": {"method": "r²SCAN+rVV10", "program": "dft", "energy_above_hull_meV_per_atom": 8, "magnetic_order": "none"}, "notes_on_the_results": {"notes": ["Where the asymmetry is near 1, Vzz's sign and axis say little."]}, "run_times": {"this_property": ["r²SCAN+rVV10 single point with electric field gradients (12 atoms, 96 k-points): 19 s on 16 vCPUs (Intel Xeon)."]}}